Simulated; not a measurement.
{"formula": "Sr2Ag3Ge", "space_group": "Pmm2", "property": "orbital make-up of the electronic states", "method": {"name": "r²SCAN, with Löwdin's projections of the states", "program": "our DFT code", "known_error": "In our tests on 61 crystals, our DFT code and VASP agreed within 0.05 eV on a centre and 1 point on a share nine times in ten, but another choice of orbitals often changes a share by 10 to 60% of itself, and typically moves a centre by 0.1 eV, or by 0.3 for an early metal's d and 0.7 for a metal's p."}, "notes": ["Our DFT code projects the states on free atoms' orbitals, made orthogonal by Löwdin's method, and our own script averages over energy, so counts and shares are approximate.", "A shell's centre is the mean energy of the middle 80% of its filled states, over all its element's atoms, and its marks are the means around their 10% and 90% points. Its count includes its share of the bonds, so a formally empty shell has one too.", "Energies are from the Fermi level, and states are counted down to −12 eV, or −17 for Ge 4s and Ge 4p. A shell may have gaps between its marks, so its centre is a mean and needn't be a level. Weight in a distant band can pull a mark far out, and the centre too.", "Densities of states are of both spins, and are converged to about 5%, except beside narrow peaks and in dips. Those at the Fermi level are averaged over about 0.1 eV, so beside a steep edge they take in its tail.", "The rest of the states lies in shells that aren't named, such as most elements' outer s, or in no orbital, as between the atoms. Most metals' empty p shells aren't projected on, so their neighbours' counts and shares take in part of that weight.", "The empty d shell of Sr is projected on for the shares, and not for the counts.", "The d shell of Sr is wide enough to take in part of the neighbours' states, so its weight at the Fermi level can be too high."], "values": {"filled_shells": {"Ag 4d": {"electrons_per_atom": 9.9, "centre_eV": -4.95, "lower_mark_eV": -5.6, "upper_mark_eV": -4.1}, "Ge 4s": {"electrons_per_atom": 1.7, "centre_eV": -8.3, "lower_mark_eV": -9.1, "upper_mark_eV": -3.2}, "Ge 4p": {"electrons_per_atom": 3.7, "centre_eV": -1.94, "lower_mark_eV": -5.0, "upper_mark_eV": -0.4}}, "states_at_the_fermi_level_per_eV_per_atom": 0.38, "mean_states_per_eV_per_atom_in_ranges_from_the_fermi_level": {"−1.5 to 0 eV": 0.4, "−0.3 to 0 eV": 0.4, "0 to 0.3 eV": 0.41, "0 to 1.5 eV": 0.48}, "shares_at_the_fermi_level_percent": {"Sr 4d": 35, "Ge 4p": 27, "Ag 4d": 4, "Ge 4s": 1, "the rest": 33}, "states_at_the_fermi_level_per_eV_per_atom_of_its_element": {"Sr 4d": 0.4, "Ag 4d": 0.03, "Ge 4s": 0.03, "Ge 4p": 0.6}}, "structure": {"cell": {"a": 4.084, "b": 4.699, "c": 8.103}, "sites": [["Sr", "1a", 0, 0, 0], ["Sr", "1b", 0, 0.5, 0.5056], ["Ag", "1c", 0.5, 0, 0.3396], ["Ag", "1c", 0.5, 0, 0.6856], ["Ag", "1d", 0.5, 0.5, 0.1572], ["Ge", "1d", 0.5, 0.5, 0.8278]], "relaxed_in": "r²SCAN", "starting_structure": "a calculated one from the Alexandria database"}, "ground_state": {"method": "r²SCAN", "program": "our DFT code", "energy_above_hull_meV_per_atom": 51, "magnetic_order": "none"}, "notes_on_the_results": {"notes": ["Within 1.5 eV of the Fermi level the density of states, per eV and atom and averaged over about 0.1 eV, is highest (0.63) at +0.70 eV. Within 1.5 eV of the Fermi level it is lowest (0.36) at −0.90 eV."]}, "run_times": {"this_property": ["Our DFT code, r²SCAN single point with density of states, 2 runs (6 atoms, 360 k-points, 1,792-point k-mesh for the density of states): 34 to 35 s each on 16 vCPUs (AMD EPYC).", "Of these, the runs added for the analysis of the shells (methods run: r²SCAN) used 9.3 vCPU-minutes.", "Of these, the runs added for the analysis of the Fermi level (methods run: r²SCAN) used 9.1 vCPU-minutes.", "A calculation may also rest on runs that weren't added for it."]}}